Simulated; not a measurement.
{"conductor": "Al3Sc (L12)", "fault": "superlattice extrinsic stacking fault on (1 1 1), with the vector 1/3[-1 -1 2] on each of two planes", "series": ["Planar faults in Al3Sc (L12)"], "method_of_the_energies": "Plane-wave PAW DFT in our DFT code, at 0 K, without vibrations or spin–orbit coupling. The periodic cell has 80 atoms, and two faults about 24 Å apart, which an inversion makes alike. r²SCAN relaxed its atoms (to 0.015 eV/Å, on a coarser mesh, and without the program's test for saddles) and its third vector. The energies are single points on a mesh of 404 k-points in the whole zone, in 2 layers along the normal, with a Gaussian smearing of 0.15 eV extrapolated to none, and with the search for lower electronic states on. Those in PBEsol and RPBE are on r²SCAN's structures, scaled evenly to each method's own bulk volume. The plane waves fade out smoothly around 450 eV in r²SCAN, 450 eV in PBEsol and 450 eV in RPBE. The fault's energy is the excess over the perfect crystal, on the same k-points in the plane, so that much of their error cancels.", "method_of_the_resistance": "Landauer transmission at zero bias between two semi-infinite perfect crystals, from plane-wave PAW DFT in our DFT code, in r²SCAN, PBEsol and LAK (the meta-GGA of Lebeda, Aschebrock and Kümmel), all on one structure. The junction's potential comes from a slab of 92 atoms, with about 15 Å or more of each crystal, k-points that span 38 Å or more, a Gaussian smearing of 0.1 eV and no search for lower electronic states. The program then solved that slab again with Fermi–Dirac occupations at 300 K, on k-points that it chose for an error of 2% in the resistance (400 inequivalent ones in r²SCAN, where the table of runs counts the first run's). Each crystal's potential comes from a bulk run of its own. The plane waves fade out smoothly around 330 eV in r²SCAN, 300 eV in PBEsol and 570 eV in LAK. The conductance per area, G, is averaged over the electrons' energies at 300 K, with the atoms at rest, and is summed over 1,057 inequivalent k-points in r²SCAN, which the program refined. With G₁ and G₂ the perfect crystals' ballistic conductances, the specific resistance is 1/G − (1/G₁ + 1/G₂)/2, a formula that takes the arriving electrons' directions to be randomised. 1 fΩ m² is 10⁻¹⁵ Ω m². The junction is one fault of the periodic cell, cut midway to the next on each side, and not relaxed again.", "structure_found_by": "The crystal above each of two neighbouring planes was moved by the vector. r²SCAN relaxed that from a shaken start, in its smallest repeat. So it's the sharp fault, with no search for a wider or rebuilt one.", "tests": "For four faults in Cu, Ru and NiAl, a cell about 1.5 times as long, on finer meshes, changed the energy by under 1% and the resistance by under 3%. On 15 ordered grain boundaries in 11 conductors, 25 Å of each crystal in the slab changed the resistance by at most 0.5%. As a second code, SIESTA with TBtrans repeated 21 of our smaller general boundaries and faults in PBEsol, on the same structures and by the same formula. Of those, 9 had guests, and all were drawn at random. Our DFT code's whole resistance differed from SIESTA's by a median 0.9%, and by at most 19%.", "lab_check": "We found no usable measurement of the resistance of a boundary or fault in such a compound. On elemental metals' clean boundaries this method missed its lab check, as in earlier studies, since real polycrystals resisted up to several times as much. These energies haven't been compared with measurements.", "geometry": {"r²SCAN_lattice_constants_A": [4.087, 4.087, 4.087], "further_slide_as_it_relaxed_A": 0.0}, "energy_J_m2": {"r²SCAN": 0.139, "PBEsol": 0.157, "RPBE": 0.127}, "resistance": {"r²SCAN": {"specific_resistance_fOhm_m2": 0.845, "conductance_per_fOhm_m2": 0.3724, "perfect_crystal's_ballistic_conductance_per_fOhm_m2": 0.543, "percent_of_channels_reflected": 31.5, "program's_estimate_of_the_k_sum's_error_in_the_conductance_percent": 0.9}, "PBEsol": {"specific_resistance_fOhm_m2": 0.887, "conductance_per_fOhm_m2": 0.3676, "perfect_crystal's_ballistic_conductance_per_fOhm_m2": 0.545, "percent_of_channels_reflected": 32.6, "program's_estimate_of_the_k_sum's_error_in_the_conductance_percent": 1.0}, "LAK": {"specific_resistance_fOhm_m2": 0.848, "conductance_per_fOhm_m2": 0.3715, "perfect_crystal's_ballistic_conductance_per_fOhm_m2": 0.542, "percent_of_channels_reflected": 31.5, "program's_estimate_of_the_k_sum's_error_in_the_conductance_percent": 0.9}}, "its_range_across_methods_as_percent_of_their_mean": 4.9, "resistivity_that_one_such_fault_across_a_line_every_10_nm_would_add_uOhm_cm": {"r²SCAN": 8.45, "PBEsol": 8.87, "LAK": 8.48}, "copper_by_the_same_methods": {"of": "the mean of six asymmetric high-angle grain boundaries", "specific_resistance_fOhm_m2": {"r²SCAN": 0.185, "PBEsol": 0.184, "LAK": 0.19}, "this_one's_over_that": {"r²SCAN": 4.6, "PBEsol": 4.8, "LAK": 4.5}}, "the_fault": {"about": "In r²SCAN, against the perfect crystal with as many atoms. An atom is disturbed if its dozen or so nearest neighbours lie, as a root mean square, over 0.29 Å from their places on either side, where one of the wrong element counts as missing.", "repeat's_area_A2": 28.9, "excess_volume_A3_per_A2": -0.09, "disturbed_atoms_per_nm2": 41.5, "thickness_of_their_layer_A": 4.7, "change_in_pairs_within_3.49_A_per_nm2": {"Al–Al": 0.0, "Al–Sc": 0.0, "Sc–Sc": 0.0}, "shortest_distances_A": {"Al–Al": {"here": 2.75, "in_the_bulk": 2.89}, "Al–Sc": {"here": 2.86, "in_the_bulk": 2.89}, "Sc–Sc": {"here": 4.07, "in_the_bulk": 4.09}}, "roomiest_hole's_distance_to_its_atoms_A": {"here": 2.04, "in_the_bulk": 2.04}}, "structure": {"repeat_in_the_plane_A": [[5.7793, 0.0, 0.0], [2.8897, 5.0051, 0.0]], "lower_crystal": {"fills_the_heights_below_A": -1.18, "vectors_A": [[-2.8896, 5.0051, 0.0], [-2.8897, -5.0051, 0.0], [0.0, -3.3367, 2.3594]], "atoms_A": [["Sc", 0.0, 3.337, -2.359], ["Al", 1.445, 2.503, 0.0], ["Al", 0.0, 5.005, 0.0], ["Al", -1.445, 2.503, 0.0]]}, "atoms_between_A": [["Al", 1.445, 2.503, 0.0], ["Al", 2.89, 0.0, 0.0], ["Al", 4.334, 2.503, 0.0], ["Sc", 0.0, 0.0, 0.0], ["Sc", 2.89, 1.669, 2.358], ["Al", 4.335, 4.172, 2.36], ["Al", 5.78, 1.668, 2.36], ["Al", 7.225, 4.172, 2.36], ["Al", 4.336, 0.835, 4.719], ["Al", 2.891, 3.338, 4.72], ["Al", 1.446, 0.835, 4.72], ["Sc", 5.78, 3.338, 4.728], ["Al", 4.337, 2.505, 7.075], ["Al", 1.444, 2.505, 7.076], ["Al", 2.891, -0.001, 7.076], ["Sc", 0.001, 0.001, 7.082], ["Al", 4.407, 4.131, 9.415], ["Al", 5.781, 1.751, 9.416], ["Al", 7.156, 4.132, 9.416], ["Sc", 2.891, 1.67, 9.425], ["Al", 1.447, 2.503, 11.752], ["Al", 2.892, 0.001, 11.752], ["Al", 4.337, 2.504, 11.752], ["Sc", 0.002, 0.001, 11.752], ["Sc", 5.782, 3.338, 14.078], ["Al", 2.893, 3.256, 14.088], ["Al", 1.518, 0.876, 14.088], ["Al", 4.267, 0.876, 14.088], ["Sc", 0.003, 0.001, 16.421], ["Al", 1.45, 2.502, 16.427], ["Al", 2.893, 0.003, 16.428], ["Al", 4.336, 2.503, 16.428], ["Sc", 2.893, 1.67, 18.775], ["Al", 7.227, 4.172, 18.783], ["Al", 4.337, 4.172, 18.784], ["Al", 5.782, 1.67, 18.784], ["Al", 4.338, 0.835, 21.143], ["Al", 2.893, 3.339, 21.143], ["Al", 1.447, 0.835, 21.143], ["Sc", 5.782, 3.338, 21.145], ["Al", 1.448, 2.504, 23.503], ["Al", 2.893, 0.001, 23.503], ["Al", 4.338, 2.504, 23.503], ["Sc", 0.003, 0.001, 23.503]], "upper_crystal": {"fills_the_heights_above_A": 24.683, "vectors_A": [[-2.8896, 5.0051, 0.0], [-2.8897, -5.0051, 0.0], [0.0, -3.3367, 2.3594]], "atoms_A": [["Sc", 0.003, 3.338, 21.144], ["Al", 1.448, 2.504, 23.503], ["Al", 0.003, 5.006, 23.503], ["Al", -1.441, 2.504, 23.503]]}}, "run_times": ["r²SCAN relaxation of the bulk, in our DFT code (4 atoms): 6 s on 16 vCPUs (AMD EPYC).", "r²SCAN relaxation of the faulted cell, in our DFT code (80 atoms): 9 s on one H200.", "r²SCAN single points of the grains' perfect crystals, in our DFT code, 2 runs (4 atoms): 12 to 13 s each on one H200.", "r²SCAN single point of the bicrystal, in our DFT code (80 atoms): 33 s on one H200.", "PBEsol relaxation of the bulk, in our DFT code (4 atoms): 6 s on 16 vCPUs (AMD EPYC).", "PBEsol single point of the bicrystal, in our DFT code (80 atoms): 26 s on one H200.", "PBEsol single points of the grains' perfect crystals, in our DFT code (4 atoms): 12 s on one H200.", "RPBE relaxation of the bulk, in our DFT code (4 atoms): 6 s on 16 vCPUs (AMD EPYC).", "RPBE single point of the bicrystal, in our DFT code (80 atoms): 25 s on one H200.", "RPBE single points of the grains' perfect crystals, in our DFT code (4 atoms): 18 s on one H200.", "r²SCAN transmission in our DFT code (92 atoms): 98 s on one H200.", "PBEsol transmission in our DFT code (92 atoms): 96 s on one H200.", "LAK transmission in our DFT code (92 atoms): 157 s on one H200."]}